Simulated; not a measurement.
{"formula": "Hf2TiAuN", "space_group": "P4/mmm", "property": "Mössbauer parameters", "of": {"nucleus": "197Au"}, "method": {"name": "r²SCAN", "program": "dft", "known_error": "Those of linear gold(I) were 11 to 38% too small, and those of square-planar gold(III) up to 1.9 mm/s off, most of all where the measured one is near zero. These runs use the DFT code's usual PAW data, as the ground state did."}, "notes": ["The hyperfine field rests on the calculated magnetic order, leaves out its orbital and dipolar parts, which can be as large, and isn't given as a value. It has hardly been tested at this nucleus, and may be several times off.", "Spin–orbit coupling is left out, which can move the gradients at and beside Hf and Au. In our tests it moved some heavy elements' by next to nothing, and Bi's in Bi₂Se₃ by over half.", "The gradients are those of the magnetic state, whose order, uneven filling of the orbitals or slight distortion can give a site a gradient or an asymmetry that the structure's symmetry forbids.", "The line was fitted to shifts from −1.47 to +2.45 mm/s, so one outside that range may be further off.", "The remaining notes are on the crystal's structure and ground state.", "r²SCAN can give a metal moments that are too large, or that the real one lacks, and can choose the wrong order."], "values": {"sites": {"Au": {"isomer_shift_mm_per_s": null, "quadrupole_splitting_mm_per_s": -0.74, "Vzz_1e21_V_per_m2": -6.98, "asymmetry": 0.14, "Vzz_axis": "along c", "contact_hyperfine_field_T": null}}}, "structure": {"cell": {"a": 4.413, "c": 4.091}, "sites": [["Hf", "2e", 0, 0.5, 0.5], ["Ti", "1a", 0, 0, 0], ["Au", "1c", 0.5, 0.5, 0], ["N", "1b", 0, 0, 0.5]], "relaxed_in": "r²SCAN", "starting_structure": "a calculated one from the Alexandria database"}, "ground_state": {"method": "r²SCAN", "program": "dft", "energy_above_hull_meV_per_atom": 42, "magnetic_order": "antiferromagnetic"}, "notes_on_the_results": {"notes": ["The parameters are for atoms at rest. Velocities are for the γ ray of 77.3 keV. The splitting has the sign of eQVzz, for the ground level's tabulated quadrupole moment Q of +547 mb (Stone, IAEA, INDC(NDS)-0833, 2021).", "At Au the isomer shift comes out as +4.09 mm/s.", "At Au the calculation gives a contact hyperfine field of zero.", "By Löwdin's projections in the DFT code, Au's d orbitals hold 9.46 electrons, and dxy + dx²−y² − (dxz + dyz)/2 − dz² is +0.02, with z along the axis of Vzz. These counts move charge from anions to cations, so they compare only between sites with like neighbours, and to about 0.03 electron. A positive imbalance makes Vzz more positive, but uneven p orbitals, which aren't counted, often outweigh it.", "The isomer shift is against a source in Pt, from the density at the nucleus by a straight line that is fitted to the measured shifts of 12 sites. It misses those by nearly a fifth of their range, so the shift isn't given as a value."]}, "run_times": {"this_property": ["r²SCAN single point with electric field gradients (10 atoms, 2,520 k-points, spin-polarised): 1.7 min on 16 vCPUs (Intel Xeon).", "r²SCAN single point with electric field gradients on a coarser k-mesh as a check (10 atoms, 1,100 k-points, spin-polarised): 65 s on 16 vCPUs (Intel Xeon).", "r²SCAN single point (10 atoms, 512 k-points, spin-polarised): 32 s on 16 vCPUs (AMD EPYC).", "Together these used 53 vCPU-minutes."]}}